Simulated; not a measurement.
{"formula": "Mg3ZnSe4", "space_group": "P-43m", "property": "relaxed structure and formation energy", "method": {"name": "r²SCAN+rVV10", "program": "dft", "known_error": "On compounds with a large volume per atom in our tests, it missed measured formation enthalpies by 0.06 eV per atom and volumes by 1.7% on average. Its competing phases and elements may have used one too. Put on one zero, their energies agreed within 0.13 meV per atom in nine of ten, but about one magnetic run in fifty ended in another state."}, "notes": ["A learned potential took the relaxation's first steps, and DFT finished it. No distortion of lower symmetry was looked for, except any that an order of spins or orbitals brings, so the crystal may be unstable against one.", "The hull is built from a list of measured and predicted phases of these elements, in the same method. Most of those were relaxed by a learned potential and then loosely by DFT, which in a few left the potential's cell as it was.", "The formation energy is relative to hcp Mg, hcp Zn and trigonal Se.", "Our list of phases has no other structure of this formula, so none was compared.", "The gap in r²SCAN+rVV10 is typically 20 to 30% too narrow, by our tests."], "values": {"formation_energy_eV_per_atom": -1.281, "energy_above_hull_meV_per_atom": 31, "cohesive_energy_eV_per_atom": 3.52, "band_gap_eV": 2.79, "gap_is_direct": true, "least_direct_gap_eV": 2.79, "density_g_per_cm3": 3.75, "volume_Å3_per_atom": 25.12, "magnetic_order": "none", "dimensions_of_bonding": 3, "is_polar": false, "nearest_neighbours_Å": {"Zn–Se": 2.47, "Mg–Se": 2.56}, "neighbours": {"Mg": "4 Se at 2.56 Å [MgSe₄ tetrahedron]", "Zn": "4 Se at 2.47 Å [ZnSe₄ tetrahedron]", "Se": "1 Zn at 2.47 Å and 3 Mg at 2.56 Å"}, "lowest_mixture_of_other_formulas": [{"formula": "MgSe", "space_group": "Fm-3m", "share_of_atoms": 0.75, "formation_energy_eV_per_atom": -1.473, "structure_is_from": "the Materials Project"}, {"formula": "ZnSe", "space_group": "F-43m", "share_of_atoms": 0.25, "formation_energy_eV_per_atom": -0.828, "structure_is_from": "the Materials Project"}], "energy_above_that_mixture_meV_per_atom": 31}, "structure": {"cell": {"a": 5.857}, "sites": [["Mg", "3c", 0, 0.5, 0.5], ["Zn", "1a", 0, 0, 0], ["Se", "4e", 0.2434, 0.2434, 0.2434]], "relaxed_in": "r²SCAN+rVV10", "before_relaxation": {"source": "a calculated one from the Alexandria database", "space_group": "P-43m", "cell": {"a": 5.933}, "sites": [["Mg", "3c", 0, 0.5, 0.5], ["Zn", "1a", 0, 0, 0], ["Se", "4e", 0.2441, 0.2441, 0.2441]]}}, "notes_on_the_results": {"notes": ["Through its 4 Se, Mg shares corners with 8 Mg (Mg–Se–Mg 108°) and 4 Zn. Through its 4 Se, Zn shares corners with 12 Mg.", "The relaxed crystal is itself among the listed phases, one from Alexandria.", "No moments survive from a start with parallel spins.", "The band gap is direct, at Γ."]}, "run_times": {"relaxation_and_ground_state": ["The learned potential PET-MAD, first guess at the structure, which DFT may not use (8 atoms): 11 s on 4 vCPUs (AMD EPYC).", "r²SCAN+rVV10 single point, 2 runs (8 atoms): 7 s (54 k-points, spin-polarised) and 8 s (256 k-points) on 4 vCPUs (AMD EPYC 9R45).", "r²SCAN+rVV10 relaxation (8 atoms, 54 k-points, 5 steps): 15 s on 4 vCPUs (Intel Xeon Platinum 8259CL).", "r²SCAN+rVV10 single point with band energies, 2 runs (8 atoms, 54 k-points): 4 s (bands at 2 k-points) and 8 s (bands at 19 k-points) on 4 vCPUs.", "Together these used 3.5 vCPU-minutes."]}}